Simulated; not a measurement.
{"formula": "AgCoSe2", "space_group": "C2/m", "property": "optical response and colour of a metal", "method": {"name": "r²SCAN", "program": "dft", "known_error": "In our tests on 21 metals, its reflectance near 633 nm missed the measured one by 4 percentage points in the median, but by 19 to 28 in copper, TiN and AuAl₂, and in an earlier test by 38 in VN."}, "notes": ["The spectrum is that of independent particles, without local fields or spin–orbit coupling. The free electrons' damping isn't calculated, but taken as 0.1 eV. The transitions between bands are smeared by 0.1 eV, and their lifetimes, which would smooth peaks and dips, are left out.", "A reflectance is a flat surface's at normal incidence, and the colour is that of its mirror reflection in daylight. They and ε are means over polarisations. The film is free-standing and has that mean ε, and the sunlight is AM1.5G. The sphere is far smaller than the wavelength, and a value for a range is a mean over photon energy. The dip is the lowest clear local minimum from 390 to 750 nm, and its place is only rough.", "r²SCAN puts the filled d bands of Ag too high, so any transitions from them begin too low, in a true metal by some tenths of an eV.", "The remaining notes are on the crystal's structure and ground state.", "r²SCAN puts Cu's and Ag's filled d levels too high, so such a compound's gap is typically 0.6 to 1.1 eV too narrow, and can close."], "caution": "Some of these results are doubtful; see the notes after them.", "values": {"unscreened_plasma_energy_of_free_electrons_eV": null, "polarisation_of_plasmon_and_onset": "none, as they are those of the mean ε", "lowest_plasmon_eV": null, "interband_onset_eV": 0.83, "reflectance_percent": {"450 nm": 36, "550 nm": 46, "633 nm": 44, "650 nm": 44}, "permittivity_at_633_nm": {"ε1": 14, "ε2": 15}, "dip_in_reflectance": {"wavelength_nm": 450, "reflectance_percent": 36}, "interband_ε2": {"0.5 eV": 0.09, "0.75 eV": 0.31, "1 eV": 4.4, "1.25 eV": 9.7, "1.5 eV": 11, "2 eV": 15, "3 eV": 10, "5 eV": 7.3}, "colour_CIELAB": {"L*": 73, "a*": -3, "b*": 8, "C*": 9}, "sunlight_absorbed_by_an_opaque_piece_percent": 58, "daylight_through_a_10_nm_film_percent": 27, "width_of_hyperbolic_range_eV": 0.0, "absorption_of_a_small_sphere_in_water_um2_per_um3": {"400 to 700 nm": 12, "700 to 1350 nm": 2.5}, "mean_interband_ε2_from_800_to_2500_nm": 5.2}, "structure": {"cell": {"a": 15.009, "b": 3.53, "c": 6.12, "beta": 97.88}, "sites": [["Ag", "4i", 0.2502, 0, 0.7195], ["Co", "2a", 0, 0, 0], ["Co", "2d", 0, 0.5, 0.5], ["Se", "4i", 0.0821, 0, 0.6927], ["Se", "4i", 0.4184, 0, 0.8044]], "relaxed_in": "r²SCAN", "starting_structure": "a calculated one from the Alexandria database"}, "ground_state": {"method": "r²SCAN", "program": "dft", "energy_above_hull_meV_per_atom": 15, "magnetic_order": "none"}, "notes_on_the_results": {"notes": ["In this method it is a semimetal, whose few free carriers depend on how the Fermi level is smeared. Their plasma energy comes out about 0.2 eV, which is too rough to count as a value, and the plasmon gets none either.", "Up to 8 eV, the mean ε₂ of the transitions between bands has local peaks of 18 at 2.2 eV and 12 at 3.8 eV. It first reaches 1 at 0.83 eV.", "At 633 nm, depending on the polarisation, the reflectance runs from 37 to 47%, a contrast of 10 points.", "The absorption of a small sphere of it in water has no strong, clear peak between 0.5 and 5 eV, but rises to 70 μm² per μm³ by 5 eV. The sphere's plasmon needs ε₁ near −3.5 and a small ε₂.", "From 5.43 eV to 6.81 eV, ε₁ is negative for one polarisation and positive for another, and that is the widest of several such stretches. But to count as hyperbolic it has to be larger in size than ε₂ in both, and no such range is 0.05 eV wide. Within that stretch it comes nearest at 5.79 eV, where ε is −2.4 + 6.0i perpendicular to the bc plane and 1.1 + 2.8i along c."]}, "run_times": {"this_property": ["r²SCAN single point with independent-particle optics (8 atoms, 432 k-points, 125 bands, k·p interpolation between the k-points): 3.6 min on 4 vCPUs (Intel Xeon)."]}}